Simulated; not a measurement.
{"formula": "Ba2Sn3", "space_group": "Cmce", "property": "Mössbauer parameters", "of": {"nucleus": "119Sn"}, "method": {"name": "r²SCAN", "program": "dft", "known_error": "In our tests its isomer shifts missed 27 measured ones by 0.12 mm/s on average, and its splittings were typically a quarter off, and too large for tin(II)."}, "notes": ["The parameters are for atoms at rest. Velocities are for the γ ray of 23.87 keV. The splitting has the sign of eQVzz, for the excited level's tabulated quadrupole moment Q of −132 mb (Stone, IAEA, INDC(NDS)-0833, 2021). A site's number counts its element's sites in the structure's order.", "The isomer shift is against CaSnO₃ or SnO₂, from the density at the nucleus by a straight line that is fitted to the measured shifts of 27 sites. How well it ranks similar crystals hasn't been tested.", "Spin–orbit coupling is left out, which can move the gradients at and beside Sn. In our tests it moved some heavy elements' by next to nothing, and Bi's in Bi₂Se₃ by over half."], "values": {"sites": {"Sn1": {"isomer_shift_mm_per_s": 2.13, "quadrupole_splitting_mm_per_s": 1.2, "Vzz_1e21_V_per_m2": -13.8, "asymmetry": 0.54, "Vzz_axis": "at 82° to its shortest bond (to Sn)"}, "Sn2": {"isomer_shift_mm_per_s": 2.28, "quadrupole_splitting_mm_per_s": -1.82, "Vzz_1e21_V_per_m2": 20.5, "asymmetry": 0.68, "Vzz_axis": "at 35° to its shortest bond (to Sn)"}}, "mean_isomer_shift_mm_per_s": 2.23}, "structure": {"cell": {"a": 6.635, "b": 11.927, "c": 8.986}, "sites": [["Ba", "8f", 0, 0.1529, 0.4], ["Sn", "4a", 0, 0, 0], ["Sn", "8e", 0.25, 0.3978, 0.25]], "relaxed_in": "r²SCAN", "starting_structure": "a calculated one from the Alexandria database"}, "ground_state": {"method": "r²SCAN", "program": "dft", "energy_above_hull_meV_per_atom": 88, "magnetic_order": "none"}, "notes_on_the_results": {"notes": ["By Löwdin's projections, Sn1's valence shell holds 1.43 s and 2.70 p electrons, of which the p orbital along the axis of Vzz holds 1.09 electrons, and the two across it 0.80 each on average; Sn2's valence shell holds 1.45 s and 2.75 p electrons, of which the p orbital along the axis of Vzz holds 0.73 electrons, and the two across it 1.01 each on average. These counts move charge from anions to cations, so they compare only between sites with like neighbours, and to about 0.03 electron. In our tests such counts followed large changes of a gradient, but not always those of about 10%. In a few test crystals an s electron was worth about +3.6 mm/s of shift, and a p electron −0.4."]}, "run_times": {"this_property": ["r²SCAN single point with electric field gradients, 2 runs (10 atoms): 14 s (576 k-points) and 28 s (1,200 k-points) on 16 vCPUs (AMD EPYC).", "r²SCAN single point (10 atoms, 240 k-points): 51 s on 4 vCPUs (AMD EPYC).", "Together these used 15 vCPU-minutes."]}}